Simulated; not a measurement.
{"series": "CH3CH(CH3)CH(CH3)CH3*, on the clean faces of conductors", "what_changes": "the face", "about": "These values are gathered from the members' own records, and the series may have further members that aren't given here. A pair of members is compared in the methods that have both. The methods disagree on it if two put it in opposite orders, each by more than any stated margin, and it's otherwise too close to tell if one is within that margin. Signs are counted likewise. A percentage is null where the mean size is within the margin. Agreement between methods doesn't show that they're right.", "quantities": [{"quantity": "the energy of CH3CH(CH3)CH(CH3)CH3(g) → CH3CH(CH3)CH(CH3)CH3*, in eV", "methods_and_checks": ["Plane-wave PAW DFT. rev-vdW-DF2 made the structures and vibrations, from starts that learned potentials proposed, and r²SCAN+rVV10, optB88-vdW and RPBE are single points on those structures. optB88-vdW is close kin to rev-vdW-DF2, so their agreement shows little, and RPBE has no dispersion, so it binds large fragments too weakly. A star marks what is adsorbed. Each fragment is alone in its cell on a clean face, where a film that grows is crowded and rough. Energies are electronic, with no zero-point energy unless they say so. Against 9 binding energies of H, O and small molecules on Ru, Rh and Ir, derived from measurements, the mean absolute error was 0.33 eV (29% of the mean size) in rev-vdW-DF2, 0.49 (43%) in r²SCAN+rVV10, 0.33 (29%) in optB88-vdW and 0.29 (25%) in RPBE. In rev-vdW-DF2, all of them were too strong. RPBE's error is mostly that of NH₃ and two alkanes, which it binds too weakly or not at all. In rev-vdW-DF2, 7 differences between them of over 0.2 eV (0.61 on average) were 25% off, and 100% had the right sign. So rev-vdW-DF2 missed our pass mark (0.2 eV and 25%, with differences under 50% off and 85% right in sign). Trends between faces are barely tested. No measured case had a halogen, a precursor or a large ligand, or was on Mo or a compound."], "members": [{"member": "CsCl-type RuSi(110)", "rev-vdW-DF2": -0.6, "r²SCAN+rVV10": -0.71, "optB88-vdW": -0.7, "RPBE": 0.39}, {"member": "Ru(0001)", "rev-vdW-DF2": -0.69, "r²SCAN+rVV10": -0.89, "optB88-vdW": -0.81, "RPBE": 0.47}, {"member": "Ru(10-11)", "rev-vdW-DF2": -0.77, "r²SCAN+rVV10": -0.97, "optB88-vdW": -0.89, "RPBE": 0.33}, {"member": "Ru(10-15)", "rev-vdW-DF2": -0.91, "r²SCAN+rVV10": -1.21, "optB88-vdW": -0.97, "RPBE": 0.34}, {"member": "RuAl(100)", "rev-vdW-DF2": -0.5, "r²SCAN+rVV10": -0.51, "optB88-vdW": -0.61, "RPBE": 0.19}, {"member": "RuAl(110)", "rev-vdW-DF2": -0.78, "r²SCAN+rVV10": -0.89, "optB88-vdW": -0.87, "RPBE": 0.24}], "agreement": {"margin": 0.05, "all methods but RPBE": {"on_each_member's_sign": {"agree": 6, "disagree": 0}, "on_each_pair's_order": {"agree": 13, "disagree": 0, "too_close_to_tell": 2}}, "all methods": {"on_each_member's_sign": {"agree": 0, "disagree": 6}, "on_each_pair's_order": {"agree": 4, "disagree": 7, "too_close_to_tell": 4}}, "r²SCAN+rVV10 against rev-vdW-DF2": {"on_each_member's_sign": {"agree": 6, "disagree": 0}, "on_each_pair's_order": {"agree": 13, "disagree": 0, "too_close_to_tell": 2}, "mean_difference": -0.155, "mean_absolute_difference_as_percent_of_the_mean_size": 21.9, "mean_absolute_difference_in_changes_between_members_as_percent_of_their_mean_size": 67.8}, "optB88-vdW against rev-vdW-DF2": {"on_each_member's_sign": {"agree": 6, "disagree": 0}, "on_each_pair's_order": {"agree": 14, "disagree": 0, "too_close_to_tell": 1}, "mean_difference": -0.1, "mean_absolute_difference_as_percent_of_the_mean_size": 14.1, "mean_absolute_difference_in_changes_between_members_as_percent_of_their_mean_size": 15.0}, "RPBE against rev-vdW-DF2": {"on_each_member's_sign": {"agree": 0, "disagree": 6}, "on_each_pair's_order": {"agree": 5, "disagree": 6, "too_close_to_tell": 4}, "mean_difference": 1.03, "mean_absolute_difference_as_percent_of_the_mean_size": 146.1, "mean_absolute_difference_in_changes_between_members_as_percent_of_their_mean_size": 127.0}}}]}